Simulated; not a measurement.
{"formula": "BP", "space_group": "F-43m", "property": "the optical frequencies, with the atoms that move in each", "method": {"name": "lattice dynamics at Γ, starting from the crystal as relaxed in r²SCAN0", "program": "our DFT code", "run_in": "r²SCAN0", "as_run": ["Our DFT code calculated the vibrations at Γ by perturbation theory in r²SCAN0, for the relaxed crystal."], "in_general": "The harmonic frequencies at the zone centre of the primitive cell are calculated in the ground state's own method and magnetic order, for a metal or an insulator. They leave out the longitudinal shift, anharmonicity and the rest of the zone, so they can't show that a crystal is stable. Against 15 or more crystals' measurements, r²SCAN's and HSE06's highest frequency was typically 2 or 3% off, more if soft. Our DFT code gives the force constants, or VASP the forces on displaced atoms, from which our own scripts take them. The scripts impose the crystal's symmetry and the acoustic sum rule, and find the modes."}, "notes": ["Our DFT code calculated the vibrations at Γ by perturbation theory in r²SCAN0, for the relaxed crystal."], "structure": {"cell": {"a": 4.52}, "sites": [["B", "4a", 0, 0, 0], ["P", "4c", 0.25, 0.25, 0.25]], "relaxed_in": "r²SCAN0", "starting_structure": "a measured one from the Crystallography Open Database"}, "values": {"lowest_optical_vibration_at_Γ_in_cm⁻¹": 853, "highest_vibration_at_Γ_without_the_longitudinal_shift_in_cm⁻¹": 853}, "notes_on_the_results": {"notes": ["Optical vibrations at Γ in cm⁻¹: 853 (×3). Its kinetic energy is 74% B and 26% P. In a polar crystal these are the transverse frequencies.", "Each element's frequency in cm⁻¹, if one of its atoms moved in every primitive cell, all in step, with the other atoms held, as a root mean square over sites and directions: B 734 and P 434. That leaves out the forces between an atom and its own copies, the nearest 3.2 Å away, so an atom that moved alone could be far faster. The root mean square of all the frequencies at Γ, with the three acoustic ones as zero, is 603 cm⁻¹."]}, "run_times": {"this_calculation": ["Our DFT code, r²SCAN0 DFPT Γ-point phonons with their ground state (2 atoms, 7×7×7 k-mesh): 10 s on 16 vCPUs (Intel Xeon)."]}}